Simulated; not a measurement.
{"formula": "TiSn2V2S6", "space_group": "C2/m", "property": "band gap", "method": {"name": "HSE06, without phonons or spin–orbit coupling", "program": "dft", "known_error": "In our tests HSE06 left no gap in two magnets that are measured to have one of about 1 eV or more."}, "notes": ["The calculation keeps the crystal's symmetry, so it could miss a gap that needs orbitals or charges to order, or atoms to pair.", "The remaining notes are on the crystal's structure and ground state.", "Without a U, r²SCAN can turn an insulating sulfide or selenide with moments into a metal, as r²SCAN did GaV₄S₈ in our tests, though most such metals had no gap in HSE06 either.", "r²SCAN can give a metal moments that are too large, or that the real one lacks, and can choose the wrong order."], "caution": "The crystal's structure or ground state is in some doubt; see the notes after the results.", "values": {"band_gap_eV": 0.0}, "structure": {"cell": {"a": 6.036, "b": 10.342, "c": 7.694, "beta": 104.84}, "sites": [["Ti", "2a", 0, 0, 0], ["Sn", "4h", 0, 0.287, 0.5], ["V", "4g", 0, 0.3465, 0], ["S", "4i", 0.3921, 0, 0.1977], ["S", "8j", 0.1057, 0.1673, 0.8187]], "relaxed_in": "r²SCAN", "starting_structure": "a calculated one from the Alexandria database"}, "ground_state": {"method": "r²SCAN", "program": "dft", "energy_above_hull_meV_per_atom": 82, "band_gap_eV": 0.0, "band_gap_with_spin_orbit_eV": 0.0, "magnetic_order": "antiferromagnetic"}, "notes_on_the_results": {"notes": ["The remaining notes are on the crystal's structure and ground state.", "In its magnetic order, a distortion strains the crystal by up to 0.6% and shifts atoms by up to 0.03 Å, which is averaged out in the structure that is given."]}, "run_times": {"this_property": ["HSE06 single point with band energies, 2 runs (22 atoms, 40 k-points, bands at 10 k-points, spin-polarised): 3.3 to 3.8 min each on 32 vCPUs (AMD EPYC).", "PBEsol+U single point, 2 runs (22 atoms, 8 k-points, spin-polarised): 19 to 21 s each on 4 vCPUs (AMD EPYC).", "PBEsol+U search for the lowest filling of the orbitals (22 atoms, 8 k-points, spin-polarised, light settings): 3.9 min on 4 vCPUs (AMD EPYC).", "Together these used 4.1 vCPU-hours."]}}